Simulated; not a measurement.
{"formula": "NaFe4Mo5O20", "space_group": "P-1", "property": "electric field gradients and quadrupole couplings", "method": {"name": "r²SCAN+U (U = 2.5 eV on Fe and 2.7 eV on Mo)", "program": "dft", "known_error": "In our tests on 74 crystals, none a known magnet or with a U, 83 quadrupole couplings lay typically 10% from the measured ones, but small ones can be far off, and in four salts with nearly degenerate d orbitals Fe's Mössbauer splittings were mostly 1.6 to 3 times too large."}, "notes": ["The gradients are for atoms at rest. Vzz is the tensor's principal value of largest size. A coupling is the size of eQVzz/h, for the isotope's tabulated quadrupole moment Q (Stone, IAEA, INDC(NDS)-0833, 2021). A site's number counts its element's sites in the structure's order.", "The gradients are those of the magnetic state, whose order, uneven filling of the orbitals or slight distortion can give a site a gradient or an asymmetry that the structure's symmetry forbids. Where it makes a site's atoms differ, the largest is given. An NQR line leaves out the hyperfine field of that order, which would split it.", "The remaining notes are on the crystal's structure and ground state.", "In our tests on oxides, the gap in r²SCAN with a U missed measured ones by 0.5 eV on average, and was about as often too wide as too narrow.", "r²SCAN+U can choose the wrong magnetic order, or give one to a crystal that really has none."], "caution": "Some of these results are doubtful; see the notes after them.", "values": {"sites": {"Na": {"Vzz_1e21_V_per_m2": 2.09, "asymmetry": 0.19, "Vzz_axis": "at 89° to its shortest bond (to O)", "isotope": "23Na", "quadrupole_coupling_size_MHz": 5.26, "highest_NQR_line_MHz": 2.65}, "Fe1": {"Vzz_1e21_V_per_m2": 16.6, "asymmetry": 0.12}, "Fe2": {"Vzz_1e21_V_per_m2": 18.6, "asymmetry": 0.16}, "Fe3": {"Vzz_1e21_V_per_m2": 16.4, "asymmetry": 0.37}, "Fe4": {"Vzz_1e21_V_per_m2": -2.54, "asymmetry": 0.93}, "Mo1": {"Vzz_1e21_V_per_m2": -4.1, "asymmetry": 0.9, "isotope": "95Mo", "quadrupole_coupling_size_MHz": 2.18, "highest_NQR_line_MHz": 0.587}, "Mo2": {"Vzz_1e21_V_per_m2": -4.47, "asymmetry": 1.0, "isotope": "95Mo", "quadrupole_coupling_size_MHz": 2.38, "highest_NQR_line_MHz": 0.63}, "Mo3": {"Vzz_1e21_V_per_m2": -5.63, "asymmetry": 0.83, "isotope": "95Mo", "quadrupole_coupling_size_MHz": 3.0, "highest_NQR_line_MHz": 0.814}, "Mo4": {"Vzz_1e21_V_per_m2": -4.84, "asymmetry": 0.73, "isotope": "95Mo", "quadrupole_coupling_size_MHz": 2.57, "highest_NQR_line_MHz": 0.712}, "Mo5": {"Vzz_1e21_V_per_m2": 3.66, "asymmetry": 0.64, "isotope": "95Mo", "quadrupole_coupling_size_MHz": 1.95, "highest_NQR_line_MHz": 0.547}, "O1": {"Vzz_1e21_V_per_m2": 4.26, "asymmetry": 0.58, "isotope": "17O", "quadrupole_coupling_size_MHz": 2.63, "highest_NQR_line_MHz": 0.747}, "O2": {"Vzz_1e21_V_per_m2": -3.12, "asymmetry": 0.8, "isotope": "17O", "quadrupole_coupling_size_MHz": 1.93, "highest_NQR_line_MHz": 0.528}, "O3": {"Vzz_1e21_V_per_m2": 3.43, "asymmetry": 0.67, "isotope": "17O", "quadrupole_coupling_size_MHz": 2.12, "highest_NQR_line_MHz": 0.593}, "O4": {"Vzz_1e21_V_per_m2": 2.79, "asymmetry": 0.94, "isotope": "17O", "quadrupole_coupling_size_MHz": 1.73, "highest_NQR_line_MHz": 0.462}, "O5": {"Vzz_1e21_V_per_m2": 3.45, "asymmetry": 0.09, "isotope": "17O", "quadrupole_coupling_size_MHz": 2.13, "highest_NQR_line_MHz": 0.639}, "O6": {"Vzz_1e21_V_per_m2": 3.04, "asymmetry": 0.88, "isotope": "17O", "quadrupole_coupling_size_MHz": 1.88, "highest_NQR_line_MHz": 0.507}, "O7": {"Vzz_1e21_V_per_m2": 2.51, "asymmetry": 0.98, "isotope": "17O", "quadrupole_coupling_size_MHz": 1.56, "highest_NQR_line_MHz": 0.413}, "O8": {"Vzz_1e21_V_per_m2": 2.44, "asymmetry": 0.19, "isotope": "17O", "quadrupole_coupling_size_MHz": 1.51, "highest_NQR_line_MHz": 0.45}, "O9": {"Vzz_1e21_V_per_m2": 3.55, "asymmetry": 0.67, "isotope": "17O", "quadrupole_coupling_size_MHz": 2.2, "highest_NQR_line_MHz": 0.613}, "O10": {"Vzz_1e21_V_per_m2": 3.45, "asymmetry": 0.54, "isotope": "17O", "quadrupole_coupling_size_MHz": 2.14, "highest_NQR_line_MHz": 0.61}, "O11": {"Vzz_1e21_V_per_m2": 3.67, "asymmetry": 0.96, "isotope": "17O", "quadrupole_coupling_size_MHz": 2.27, "highest_NQR_line_MHz": 0.604}, "O12": {"Vzz_1e21_V_per_m2": -4.45, "asymmetry": 0.69, "isotope": "17O", "quadrupole_coupling_size_MHz": 2.76, "highest_NQR_line_MHz": 0.768}, "O13": {"Vzz_1e21_V_per_m2": 4.6, "asymmetry": 0.2, "isotope": "17O", "quadrupole_coupling_size_MHz": 2.85, "highest_NQR_line_MHz": 0.847}, "O14": {"Vzz_1e21_V_per_m2": 3.0, "asymmetry": 0.23, "isotope": "17O", "quadrupole_coupling_size_MHz": 1.86, "highest_NQR_line_MHz": 0.552}, "O15": {"Vzz_1e21_V_per_m2": 4.59, "asymmetry": 0.43, "isotope": "17O", "quadrupole_coupling_size_MHz": 2.84, "highest_NQR_line_MHz": 0.825}, "O16": {"Vzz_1e21_V_per_m2": -1.31, "asymmetry": 0.71, "isotope": "17O", "quadrupole_coupling_size_MHz": 0.808, "highest_NQR_line_MHz": 0.224}, "O17": {"Vzz_1e21_V_per_m2": 4.31, "asymmetry": 0.36, "isotope": "17O", "quadrupole_coupling_size_MHz": 2.67, "highest_NQR_line_MHz": 0.781}, "O18": {"Vzz_1e21_V_per_m2": 2.71, "asymmetry": 0.41, "isotope": "17O", "quadrupole_coupling_size_MHz": 1.68, "highest_NQR_line_MHz": 0.489}, "O19": {"Vzz_1e21_V_per_m2": 3.35, "asymmetry": 0.64, "isotope": "17O", "quadrupole_coupling_size_MHz": 2.07, "highest_NQR_line_MHz": 0.581}, "O20": {"Vzz_1e21_V_per_m2": 2.73, "asymmetry": 0.61, "isotope": "17O", "quadrupole_coupling_size_MHz": 1.69, "highest_NQR_line_MHz": 0.477}}}, "structure": {"cell": {"a": 6.935, "b": 7.042, "c": 18.01, "alpha": 86.48, "beta": 88.05, "gamma": 78.77}, "sites": [["Na", "2i", 0.1472, 0.339, 0.2646], ["Fe", "2i", 0.1726, 0.0782, 0.1081], ["Fe", "2i", 0.1937, 0.8331, 0.4885], ["Fe", "2i", 0.2231, 0.5718, 0.8735], ["Fe", "2i", 0.2328, 0.303, 0.7321], ["Mo", "2i", 0.2287, 0.8263, 0.2825], ["Mo", "2i", 0.2562, 0.5384, 0.0853], ["Mo", "2i", 0.265, 0.0628, 0.9074], ["Mo", "2i", 0.2546, 0.3156, 0.528], ["Mo", "2i", 0.3122, 0.7815, 0.6914], ["O", "2i", 0.067, 0.6653, 0.2634], ["O", "2i", 0.086, 0.3907, 0.1247], ["O", "2i", 0.1249, 0.1344, 0.5003], ["O", "2i", 0.1446, 0.8749, 0.8823], ["O", "2i", 0.1844, 0.0393, 0.2223], ["O", "2i", 0.1738, 0.7828, 0.1042], ["O", "2i", 0.2058, 0.7999, 0.6049], ["O", "2i", 0.1848, 0.8953, 0.3731], ["O", "2i", 0.1796, 0.1277, 0.9965], ["O", "2i", 0.1925, 0.5412, 0.4773], ["O", "2i", 0.2062, 0.5993, 0.7492], ["O", "2i", 0.2304, 0.279, 0.8444], ["O", "2i", 0.2136, 0.3525, 0.6247], ["O", "2i", 0.2703, 0.5203, 0.989], ["O", "2i", 0.2609, 0.0158, 0.7298], ["O", "2i", 0.4375, 0.2906, 0.3201], ["O", "2i", 0.4778, 0.7125, 0.272], ["O", "2i", 0.4848, 0.0318, 0.093], ["O", "2i", 0.4812, 0.4537, 0.1305], ["O", "2i", 0.4965, 0.7771, 0.4844]], "relaxed_in": "r²SCAN+U (U = 2.5 eV on Fe and 2.7 eV on Mo)", "starting_structure": "a measured one from the Crystallography Open Database"}, "ground_state": {"method": "r²SCAN+U", "program": "dft", "energy_above_hull_meV_per_atom": 9, "magnetic_order": "antiferromagnetic"}, "notes_on_the_results": {"notes": ["Where the asymmetry is near 1, Vzz's sign and axis say little.", "The remaining notes are on the crystal's structure and ground state.", "The crystal's relaxation moved far from the starting structure.", "The electrons with a U may settle in several states, and this is the lowest that a search found in this cell."]}, "run_times": {"this_property": ["r²SCAN+U single point with electric field gradients (120 atoms, 24 k-points, spin-polarised): 11 min on 32 vCPUs (Intel Xeon)."]}}